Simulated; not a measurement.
{"material": "MoRh₃ on H-terminated diamond(001)", "family": "contacts to diamond", "design": {"semiconductor": "diamond", "face": "(001)", "contact": "MoRh3", "termination": "H"}, "name": "MoRh₃ on H-terminated diamond(001)", "semiconductor": "diamond", "semiconductor_face": "(001)", "contact": "MoRh3", "contact_structure": "relaxed from COD 1523677", "contact_space_group": "P6_3/mmc", "spin": "none, so any magnetic order is left out", "terminating_element": "H", "segregated_element": null, "method": "Periodic cells of alternating semiconductor and contact, each with two interfaces and its own orientation of the contact, which takes the strain. The learned potential PET-MAD chose each cell's endings and arrangement. Our DFT code then relaxed all but the semiconductor's middle in r²SCAN (PAW, 480 eV). A barrier joins r²SCAN's Fermi level to the bulk's HSE06 band edges through the electrostatic potential in that middle, with spin–orbit coupling in the valence edge. It and the interface energy are means of the cell's two interfaces. The interface energy is against the bulk semiconductor and the strained contact, whose strain energy is the learned potential's, at the chemical potentials given, which are in the middle of any range that is left free, and against the pure element for any added atoms. That with no reservoir has each cell at the potentials that favour it least, of those that the two crystals allow. A relaxation has settled once its forces are under 0.12 eV/Å and the next step promises under 0.03 eV, or once they are under 0.35 eV/Å and two steps have gained under 0.03 eV.", "check_against_measurements": {"summary": "This method failed its comparison with measurements on such contacts. Against published hole barriers of 38 contacts on bare or terminated diamond, it was 0.62 eV off (root mean square), and 0.31 eV too high on average. The difference between two contacts or terminations was 0.66 eV off, which ties with the 0.67 eV of predicting none. Compounds and interface energies are unchecked. That comparison came before terminated faces were made to keep their order, and a rerun of most of those cases was no better. The calculated gap is 5.30 eV, against a measured 5.47 (as quoted by Baumann and Nemanich, Journal of Applied Physics 83, 2072, 1998). So these values are this method's, and aren't known to be a real contact's.", "properties": {}}, "notes": ["with one cell, the barrier is that of the arrangement found, and another search could give a different one", "every interface is clean and at 0 K; the search lets the outer 3 to 4 Å of each crystal mix, which for a reactive metal can take up most or all of the contact, as that may be only 11 Å thick", "the search is short and can miss the lowest arrangement, and the barriers have no image lowering or band bending", "the k-mesh is shifted to leave out the zone's centre, so states at a band's very edge aren't sampled; a negative barrier means that the Fermi level lies in the band, and its size is rough", "VASP supplied the band edges' small steps from the k-mesh to the true extrema, and the spin–orbit shift", "each face has one terminating atom for each of its outer atoms, and the search favoured arrangements that keep that layer on it under the contact"], "electron_barrier_eV": 4.54, "hole_barrier_eV": 0.75, "hse06_band_gap_eV": 5.3, "interface_energy_J_per_m2": 2.79, "interface_energy_with_no_reservoir_J_per_m2": 2.79, "values_are": "means over the cells", "cells_without_a_result": 0, "barrier_standard_error_eV": 0.14, "barrier_standard_error_is": "from the 0.14 eV by which such a contact's cells usually scatter", "chemical_potentials_against_the_elements_eV": {"C": 0.0, "Mo": -0.52, "Rh": -0.17}, "cells": [{"contact_face": "(11-21)", "contact_strains_percent": [6.5, -1.7], "area_angstrom2": 50.7, "formula": "C176H16Mo12Rh36", "electron_barrier_eV": 4.54, "hole_barrier_eV": 0.75, "interface_energy_J_per_m2": 2.79, "k_mesh": [4, 4, 1], "largest_force_eV_per_angstrom": 0.313, "relaxation_settled": true, "thickest_mixed_layer_angstrom": 0.0, "contact_atoms": 48, "contact_atoms_over_3.6_angstrom_from_the_semiconductors": 40, "structure_from_the_learned_potential": {"lattice_angstrom": [[5.035, 5.035, 0.0], [-5.035, 5.035, 0.0], [-0.208, -0.982, 37.215]], "species": ["Rh", "Rh", "Rh", "Mo", "Mo", "Rh", "Rh", "Rh", "Mo", "Rh", "Rh", "Rh", "H", "H", "H", "H", "H", "H", "H", "H", "C", "C", "C", "C", "C", "C", "C", "C", "C", "C", "C", "C", "C", "C", "C", "C", "C", "C", "C", "C", "C", "C", "C", "C", "C", "C", "C", "C", "C", "C", "C", "C", "C", "C", "C", "C", "C", "C", "C", "C", "C", "C", "C", "C", "C", "C", "C", "C", "C", "C", "C", "C", "C", "C", "C", "C", "C", "C", "C", "C", "C", "C", "C", "C", "C", "C", "C", "C", "C", "C", "C", "C", "C", "C", "C", "C", "C", "C", "C", "C", "C", "C", "C", "C", "C", "C", "C", "C", "C", "C", "C", "C", "C", "C", "C", "C", "C", "C", "C", "C", "C", "C", "C", "C", "C", "C", "C", "C", "C", "C", "C", "C", "C", "C", "C", "C", "C", "C", "C", "C", "C", "C", "C", "C", "C", "C", "C", "C", "C", "C", "C", "C", "C", "C", "C", "C", "C", "C", "C", "C", "C", "C", "C", "C", "C", "C", "C", "C", "C", "C", "C", "C", "C", "C", "C", "C", "C", "C", "C", "C", "C", "C", "C", "C", "C", "C", "C", "C", "C", "C", "C", "C", "C", "C", "C", "C", "H", "H", "H", "H", "H", "H", "H", "H", "Rh", "Rh", "Rh", "Mo", "Rh", "Rh", "Rh", "Mo", "Mo", "Rh", "Rh", "Rh", "Rh", "Rh", "Mo", "Rh", "Rh", "Rh", "Mo", "Rh", "Rh", "Rh", "Mo", "Rh", "Rh", "Rh", "Mo", "Rh", "Rh", "Rh", "Mo", "Rh", "Rh", "Rh", "Mo", "Rh"], "cartesian_positions_angstrom": [[0.923, 7.329, -14.33], [0.041, 4.801, -14.297], [1.04, 2.296, -14.219], [0.132, 9.853, -14.186], [-1.574, 3.013, -13.041], [-1.532, 8.107, -13.043], [2.492, 5.616, -13.024], [-2.279, 5.55, -12.966], [0.114, 6.242, -12.205], [-0.013, 1.096, -12.126], [1.136, 8.594, -12.057], [0.754, 3.752, -12.02], [-1.23, 8.827, -9.844], [1.24, 3.767, -9.849], [-3.787, 3.784, -9.844], [-1.24, 3.78, -9.834], [-1.231, 1.259, -9.838], [-1.252, 6.308, -9.833], [1.24, 1.261, -9.835], [1.262, 6.282, -9.83], [-0.806, 8.816, -8.834], [-0.807, 3.776, -8.829], [-0.803, 6.295, -8.827], [-0.803, 1.26, -8.826], [0.81, 6.294, -8.826], [0.803, 3.778, -8.825], [0.809, 1.261, -8.825], [0.805, 8.816, -8.822], [-1.16, 7.557, -8.02], [-1.163, 2.518, -8.018], [1.167, 2.521, -8.021], [3.874, 5.037, -8.019], [-1.163, 5.035, -8.018], [1.168, 5.037, -8.018], [1.17, 7.555, -8.023], [-3.87, 5.038, -8.015], [2.52, 2.517, -7.212], [2.522, 5.036, -7.207], [2.519, 7.554, -7.21], [-2.516, 5.035, -7.208], [0.006, 7.554, -7.03], [0.001, 2.519, -7.028], [0.001, 5.036, -7.029], [0.001, 0.001, -7.026], [-2.514, 6.294, -6.285], [2.519, 3.775, -6.284], [-2.515, 3.776, -6.284], [2.52, 6.297, -6.283], [-0.001, 3.779, -6.178], [0.001, 8.811, -6.179], [0.002, 6.296, -6.18], [0.002, 1.259, -6.178], [-1.274, 3.777, -5.339], [-1.271, 6.298, -5.343], [3.765, 3.776, -5.342], [-3.76, 3.78, -5.343], [1.273, 3.779, -5.342], [3.764, 6.296, -5.339], [1.274, 6.294, -5.34], [-3.759, 6.294, -5.343], [-1.272, 7.554, -4.45], [-1.273, 2.519, -4.448], [1.274, 5.037, -4.448], [3.761, 5.034, -4.45], [-1.272, 5.04, -4.451], [1.272, 7.556, -4.452], [-3.762, 5.036, -4.449], [1.272, 2.519, -4.452], [0.0, 0.0, -3.561], [0.0, 2.518, -3.561], [-2.518, 2.518, -3.561], [-2.518, 5.036, -3.561], [2.518, 2.518, -3.561], [2.518, 5.036, -3.561], [0.0, 5.036, -3.561], [0.0, 7.553, -3.561], [0.0, 1.259, -2.67], [0.0, 3.777, -2.67], [-2.518, 3.777, -2.67], [-2.518, 6.294, -2.67], [2.518, 3.777, -2.67], [2.518, 6.294, -2.67], [0.0, 6.294, -2.67], [0.0, 8.812, -2.67], [-3.777, 3.777, -1.78], [1.259, 1.259, -1.78], [-1.259, 1.259, -1.78], [-1.259, 3.777, -1.78], [-1.259, 6.294, -1.78], [3.777, 3.777, -1.78], [1.259, 3.777, -1.78], [1.259, 6.294, -1.78], [-3.777, 5.036, -0.89], [1.259, 2.518, -0.89], [-1.259, 2.518, -0.89], [-1.259, 5.036, -0.89], [-1.259, 7.553, -0.89], [3.777, 5.036, -0.89], [1.259, 5.036, -0.89], [1.259, 7.553, -0.89], [-2.518, 2.518, 0.0], [-2.518, 5.036, 0.0], [0.0, 0.0, 0.0], [0.0, 2.518, 0.0], [0.0, 5.036, 0.0], [0.0, 7.553, 0.0], [2.518, 2.518, 0.0], [2.518, 5.036, 0.0], [-2.518, 3.777, 0.89], [-2.518, 6.294, 0.89], [0.0, 1.259, 0.89], [0.0, 3.777, 0.89], [0.0, 6.294, 0.89], [0.0, 8.812, 0.89], [2.518, 3.777, 0.89], [2.518, 6.294, 0.89], [-1.259, 1.259, 1.78], [-1.259, 3.777, 1.78], [-3.777, 3.777, 1.78], [1.259, 1.259, 1.78], [1.259, 3.777, 1.78], [1.259, 6.294, 1.78], [-1.259, 6.294, 1.78], [3.777, 3.777, 1.78], [-1.259, 2.518, 2.67], [-1.259, 5.036, 2.67], [-3.777, 5.036, 2.67], [1.259, 2.518, 2.67], [1.259, 5.036, 2.67], [1.259, 7.553, 2.67], [-1.259, 7.553, 2.67], [3.777, 5.036, 2.67], [0.0, 0.0, 3.561], [0.0, 2.518, 3.561], [-2.518, 2.518, 3.561], [-2.518, 5.036, 3.561], [2.518, 2.518, 3.561], [2.518, 5.036, 3.561], [0.0, 5.036, 3.561], [0.0, 7.553, 3.561], [2.52, 6.293, 4.447], [-2.514, 3.777, 4.447], [2.522, 3.778, 4.446], [-2.513, 6.293, 4.447], [0.006, 8.81, 4.458], [0.006, 3.777, 4.454], [0.001, 6.296, 4.453], [0.005, 1.258, 4.454], [1.273, 6.292, 5.339], [-3.758, 3.777, 5.34], [1.278, 3.778, 5.341], [-3.761, 6.292, 5.336], [3.768, 6.294, 5.339], [3.768, 3.776, 5.341], [-1.268, 3.775, 5.34], [-1.267, 6.295, 5.339], [-1.27, 2.518, 6.231], [1.275, 7.553, 6.228], [1.279, 5.035, 6.231], [-3.757, 5.034, 6.229], [-1.273, 7.55, 6.23], [3.766, 5.036, 6.232], [1.279, 2.515, 6.225], [-1.268, 5.036, 6.229], [0.005, 5.036, 7.067], [0.002, 7.556, 7.064], [0.004, 2.517, 7.065], [5.04, 5.036, 7.067], [-2.515, 2.52, 7.172], [2.522, 5.039, 7.171], [2.52, 2.52, 7.171], [-2.514, 5.038, 7.172], [0.003, 6.298, 7.918], [0.002, 3.776, 7.921], [0.005, 8.813, 7.919], [0.003, 1.26, 7.922], [-2.514, 3.78, 8.1], [2.518, 3.778, 8.093], [2.519, 6.296, 8.102], [-2.519, 6.297, 8.101], [1.166, 6.3, 8.912], [-1.165, 6.299, 8.909], [1.167, 8.817, 8.912], [1.17, 3.783, 8.91], [-1.166, 3.78, 8.914], [-1.164, 8.813, 8.91], [1.164, 1.261, 8.918], [-1.164, 1.261, 8.92], [4.238, 5.033, 9.714], [-4.224, 5.036, 9.724], [0.803, 5.04, 9.711], [-0.804, 5.043, 9.709], [0.811, 7.557, 9.718], [-0.801, 2.524, 9.721], [0.813, 2.526, 9.719], [-0.802, 7.555, 9.72], [-3.8, 5.042, 10.735], [1.244, 7.551, 10.736], [-1.241, 7.562, 10.726], [1.232, 5.048, 10.719], [-1.241, 5.054, 10.73], [3.79, 5.037, 10.734], [-1.236, 2.517, 10.739], [1.239, 2.51, 10.744], [-2.46, 2.478, 12.791], [2.182, 2.685, 12.839], [-1.695, 5.129, 12.917], [3.227, 5.04, 12.99], [0.567, 0.694, 13.766], [0.836, 5.663, 13.814], [-0.18, 8.205, 13.834], [-0.143, 3.229, 13.83], [-1.85, 6.468, 14.974], [-2.754, 3.947, 15.006], [3.28, 6.481, 15.084], [2.41, 3.949, 15.116], [0.712, 7.107, 16.137], [-0.216, 4.607, 16.093], [-0.1, 9.625, 16.074], [0.731, 2.094, 16.12], [2.38, 5.351, 17.335], [-1.731, 7.874, 17.34], [-1.842, 2.852, 17.332], [-2.634, 5.367, 17.296], [0.716, 3.513, 18.384], [-0.18, 1.007, 18.419], [-0.095, 6.04, 18.417], [0.744, 8.567, 18.408], [-2.662, 6.763, 19.595], [-1.739, 4.253, 19.586], [3.207, 4.259, 19.586], [2.4, 6.784, 19.616], [-4.318, 4.928, 20.708], [-0.19, 7.454, 20.661], [-0.08, 2.412, 20.67], [0.74, 4.943, 20.666], [-2.646, 3.166, 21.884], [3.329, 5.687, 21.904], [-1.824, 5.708, 21.932], [2.404, 3.186, 21.866]]}, "structure_relaxed_in_r2scan": {"lattice_angstrom": [[5.035, 5.035, 0.0], [-5.035, 5.035, 0.0], [-0.213, -0.983, 37.272]], "species": ["Rh", "Rh", "Rh", "Mo", "Mo", "Rh", "Rh", "Rh", "Mo", "Rh", "Rh", "Rh", "H", "H", "H", "H", "H", "H", "H", "H", "C", "C", "C", "C", "C", "C", "C", "C", "C", "C", "C", "C", "C", "C", "C", "C", "C", "C", "C", "C", "C", "C", "C", "C", "C", "C", "C", "C", "C", "C", "C", "C", "C", "C", "C", "C", "C", "C", "C", "C", "C", "C", "C", "C", "C", "C", "C", "C", "C", "C", "C", "C", "C", "C", "C", "C", "C", "C", "C", "C", "C", "C", "C", "C", "C", "C", "C", "C", "C", "C", "C", "C", "C", "C", "C", "C", "C", "C", "C", "C", "C", "C", "C", "C", "C", "C", "C", "C", "C", "C", "C", "C", "C", "C", "C", "C", "C", "C", "C", "C", "C", "C", "C", "C", "C", "C", "C", "C", "C", "C", "C", "C", "C", "C", "C", "C", "C", "C", "C", "C", "C", "C", "C", "C", "C", "C", "C", "C", "C", "C", "C", "C", "C", "C", "C", "C", "C", "C", "C", "C", "C", "C", "C", "C", "C", "C", "C", "C", "C", "C", "C", "C", "C", "C", "C", "C", "C", "C", "C", "C", "C", "C", "C", "C", "C", "C", "C", "C", "C", "C", "C", "C", "C", "C", "C", "C", "H", "H", "H", "H", "H", "H", "H", "H", "Rh", "Rh", "Rh", "Mo", "Rh", "Rh", "Rh", "Mo", "Mo", "Rh", "Rh", "Rh", "Rh", "Rh", "Mo", "Rh", "Rh", "Rh", "Mo", "Rh", "Rh", "Rh", "Mo", "Rh", "Rh", "Rh", "Mo", "Rh", "Rh", "Rh", "Mo", "Rh", "Rh", "Rh", "Mo", "Rh"], "cartesian_positions_angstrom": [[0.9, 7.402, -14.312], [0.047, 4.817, -14.266], [1.061, 2.324, -14.216], [0.124, 9.899, -14.213], [-1.638, 3.04, -13.05], [-1.517, 8.176, -13.057], [2.458, 5.648, -13.058], [-2.254, 5.607, -13.012], [0.145, 6.323, -12.174], [-0.028, 1.19, -12.12], [1.076, 8.694, -12.043], [0.679, 3.821, -11.999], [-1.23, 8.817, -9.842], [1.248, 3.775, -9.844], [-3.785, 3.781, -9.84], [-1.239, 3.776, -9.844], [-1.249, 1.258, -9.851], [-1.258, 6.291, -9.837], [1.23, 1.26, -9.835], [1.264, 6.293, -9.832], [-0.812, 8.815, -8.831], [-0.819, 3.778, -8.834], [-0.812, 6.292, -8.831], [-0.818, 1.26, -8.839], [0.81, 6.293, -8.826], [0.803, 3.776, -8.826], [0.803, 1.26, -8.822], [0.807, 8.816, -8.82], [-1.168, 7.554, -8.026], [-1.171, 2.519, -8.025], [1.171, 2.52, -8.02], [3.864, 5.038, -8.024], [-1.171, 5.034, -8.021], [1.17, 5.034, -8.02], [1.171, 7.554, -8.025], [-3.864, 5.038, -8.016], [2.521, 2.518, -7.215], [2.519, 5.037, -7.213], [2.519, 7.552, -7.216], [-2.516, 5.033, -7.208], [-0.001, 7.554, -7.032], [-0.003, 2.519, -7.031], [-0.003, 5.036, -7.028], [-0.004, 0.0, -7.029], [-2.518, 6.296, -6.286], [2.518, 3.777, -6.289], [-2.518, 3.772, -6.284], [2.517, 6.297, -6.286], [0.001, 3.775, -6.178], [-0.0, 8.813, -6.178], [0.001, 6.296, -6.178], [-0.0, 1.26, -6.18], [-1.271, 3.776, -5.339], [-1.272, 6.294, -5.34], [3.763, 3.777, -5.34], [-3.764, 3.777, -5.339], [1.274, 3.777, -5.341], [3.764, 6.294, -5.341], [1.272, 6.294, -5.34], [-3.765, 6.294, -5.341], [-1.272, 7.554, -4.451], [-1.273, 2.516, -4.451], [1.273, 5.035, -4.451], [3.762, 5.036, -4.45], [-1.272, 5.035, -4.45], [1.273, 7.553, -4.451], [-3.763, 5.036, -4.45], [1.273, 2.518, -4.451], [0.0, 0.0, -3.561], [0.0, 2.518, -3.561], [-2.518, 2.518, -3.561], [-2.518, 5.036, -3.561], [2.518, 2.518, -3.561], [2.518, 5.036, -3.561], [0.0, 5.036, -3.561], [0.0, 7.553, -3.561], [0.0, 1.259, -2.67], [0.0, 3.777, -2.67], [-2.518, 3.777, -2.67], [-2.518, 6.294, -2.67], [2.518, 3.777, -2.67], [2.518, 6.294, -2.67], [0.0, 6.294, -2.67], [0.0, 8.812, -2.67], [-3.777, 3.777, -1.78], [1.259, 1.259, -1.78], [-1.259, 1.259, -1.78], [-1.259, 3.777, -1.78], [-1.259, 6.294, -1.78], [3.777, 3.777, -1.78], [1.259, 3.777, -1.78], [1.259, 6.294, -1.78], [-3.777, 5.036, -0.89], [1.259, 2.518, -0.89], [-1.259, 2.518, -0.89], [-1.259, 5.036, -0.89], [-1.259, 7.553, -0.89], [3.777, 5.036, -0.89], [1.259, 5.036, -0.89], [1.259, 7.553, -0.89], [-2.518, 2.518, 0.0], [-2.518, 5.036, 0.0], [0.0, 0.0, 0.0], [0.0, 2.518, 0.0], [0.0, 5.036, 0.0], [0.0, 7.553, 0.0], [2.518, 2.518, 0.0], [2.518, 5.036, 0.0], [-2.518, 3.777, 0.89], [-2.518, 6.294, 0.89], [0.0, 1.259, 0.89], [0.0, 3.777, 0.89], [0.0, 6.294, 0.89], [0.0, 8.812, 0.89], [2.518, 3.777, 0.89], [2.518, 6.294, 0.89], [-1.259, 1.259, 1.78], [-1.259, 3.777, 1.78], [-3.777, 3.777, 1.78], [1.259, 1.259, 1.78], [1.259, 3.777, 1.78], [1.259, 6.294, 1.78], [-1.259, 6.294, 1.78], [3.777, 3.777, 1.78], [-1.259, 2.518, 2.67], [-1.259, 5.036, 2.67], [-3.777, 5.036, 2.67], [1.259, 2.518, 2.67], [1.259, 5.036, 2.67], [1.259, 7.553, 2.67], [-1.259, 7.553, 2.67], [3.777, 5.036, 2.67], [0.0, 0.0, 3.561], [0.0, 2.518, 3.561], [-2.518, 2.518, 3.561], [-2.518, 5.036, 3.561], [2.518, 2.518, 3.561], [2.518, 5.036, 3.561], [0.0, 5.036, 3.561], [0.0, 7.553, 3.561], [2.515, 6.294, 4.444], [-2.52, 3.777, 4.443], [2.515, 3.776, 4.442], [-2.519, 6.295, 4.442], [-0.003, 8.812, 4.455], [-0.001, 3.777, 4.456], [-0.003, 6.294, 4.454], [-0.002, 1.259, 4.455], [1.271, 6.294, 5.339], [-3.763, 3.775, 5.339], [1.273, 3.776, 5.34], [-3.762, 6.294, 5.339], [3.759, 6.294, 5.339], [3.757, 3.776, 5.34], [-1.276, 3.775, 5.338], [-1.277, 6.293, 5.34], [-1.273, 2.517, 6.23], [1.274, 7.553, 6.231], [1.273, 5.036, 6.229], [-3.762, 5.034, 6.228], [-1.272, 7.552, 6.23], [3.762, 5.036, 6.229], [1.274, 2.517, 6.23], [-1.273, 5.034, 6.23], [0.001, 5.035, 7.066], [-0.001, 7.552, 7.067], [0.0, 2.516, 7.067], [5.036, 5.035, 7.063], [-2.517, 2.514, 7.177], [2.517, 5.031, 7.175], [2.518, 2.515, 7.176], [-2.518, 5.034, 7.175], [0.005, 6.293, 7.916], [0.004, 3.776, 7.916], [0.005, 8.813, 7.916], [0.004, 1.257, 7.915], [-2.516, 3.775, 8.102], [2.524, 3.774, 8.105], [2.522, 6.29, 8.103], [-2.512, 6.293, 8.104], [1.174, 6.293, 8.912], [-1.164, 6.293, 8.912], [1.173, 8.811, 8.912], [1.173, 3.776, 8.911], [-1.168, 3.776, 8.911], [-1.164, 8.808, 8.914], [1.173, 1.261, 8.91], [-1.167, 1.261, 8.91], [4.233, 5.036, 9.708], [-4.221, 5.037, 9.718], [0.816, 5.035, 9.72], [-0.801, 5.034, 9.714], [0.815, 7.552, 9.719], [-0.807, 2.518, 9.718], [0.811, 2.518, 9.717], [-0.803, 7.549, 9.722], [-3.808, 5.036, 10.732], [1.229, 7.549, 10.742], [-1.222, 7.55, 10.738], [1.224, 5.038, 10.738], [-1.229, 5.036, 10.739], [3.801, 5.041, 10.728], [-1.226, 2.517, 10.743], [1.228, 2.518, 10.744], [-2.416, 2.43, 12.854], [2.203, 2.607, 12.893], [-1.699, 5.066, 12.961], [3.164, 4.965, 13.039], [0.522, 0.65, 13.869], [0.848, 5.642, 13.917], [-0.216, 8.148, 13.914], [-0.108, 3.216, 13.908], [-1.858, 6.429, 15.062], [-2.788, 3.937, 15.065], [3.267, 6.476, 15.125], [2.407, 3.89, 15.172], [0.709, 7.116, 16.21], [-0.209, 4.603, 16.198], [-0.11, 9.634, 16.156], [0.712, 2.095, 16.189], [2.357, 5.341, 17.388], [-1.713, 7.866, 17.415], [-1.865, 2.857, 17.372], [-2.656, 5.375, 17.364], [0.714, 3.516, 18.474], [-0.218, 1.02, 18.482], [-0.085, 6.048, 18.484], [0.752, 8.585, 18.473], [-2.695, 6.759, 19.653], [-1.724, 4.256, 19.644], [3.179, 4.26, 19.642], [2.378, 6.794, 19.652], [-4.323, 4.933, 20.762], [-0.229, 7.476, 20.712], [-0.08, 2.417, 20.754], [0.735, 4.967, 20.739], [-2.653, 3.178, 21.938], [3.299, 5.708, 21.927], [-1.832, 5.707, 21.971], [2.387, 3.193, 21.915]]}}], "run_times": ["structure search with the learned potential PET-MAD (240 atoms): 1,659 s on 16 vCPUs (AMD EPYC).", "r²SCAN relaxation in our DFT code (240 atoms): 396 s on 16 vCPUs (Intel Xeon).", "r²SCAN single point in our DFT code (240 atoms): 1,234 s on 16 vCPUs (Intel Xeon)."]}